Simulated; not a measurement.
{"formula": "Y2AuZn4Al3", "space_group": "P-4m2", "property": "orbital make-up of the electronic states", "method": {"name": "r²SCAN, with Löwdin's projections of the states", "program": "our DFT code", "known_error": "In our tests on 61 crystals, our DFT code and VASP agreed within 0.05 eV on a centre and 1 point on a share nine times in ten, but another choice of orbitals often changes a share by 10 to 60% of itself, and typically moves a centre by 0.1 eV, or by 0.3 for an early metal's d and 0.7 for a metal's p."}, "notes": ["Our DFT code projects the states on free atoms' orbitals, made orthogonal by Löwdin's method, and our own script averages over energy, so counts and shares are approximate.", "A shell's centre is the mean energy of the middle 80% of its filled states, over all its element's atoms, and its marks are the means around their 10% and 90% points. Its count includes its share of the bonds, so a formally empty shell has one too.", "In our tests against measurement (in arXiv:1505.05245 and arXiv:2007.11150), r²SCAN put the d states of Zn and Cd 1.6 to 3.2 eV too high.", "Energies are from the Fermi level, and states are counted down to −12 eV, or −17 for Y 4d, Zn 3d and Al 3p. A shell may have gaps between its marks, so its centre is a mean and needn't be a level. Weight in a distant band can pull a mark far out, and the centre too.", "Densities of states are of both spins, and are converged to about 5%, except beside narrow peaks and in dips. Those at the Fermi level are averaged over about 0.1 eV, so beside a steep edge they take in its tail.", "The rest of the states lies in shells that aren't named, such as most elements' outer s, or in no orbital, as between the atoms. Most metals' empty p shells aren't projected on, so their neighbours' counts and shares take in part of that weight.", "The d shell of Y is wide enough to take in part of the neighbours' states, so its weight in the filled states and at the Fermi level can be too high.", "These states are calculated without spin–orbit coupling, which would split Au 5d."], "structure": {"cell": {"a": 4.144, "c": 10.747}, "sites": [["Y", "2g", 0, 0.5, 0.2535], ["Au", "1a", 0, 0, 0], ["Zn", "1c", 0.5, 0.5, 0.5], ["Zn", "1d", 0, 0, 0.5], ["Zn", "2g", 0, 0.5, 0.8576], ["Al", "1b", 0.5, 0.5, 0], ["Al", "2g", 0, 0.5, 0.6338]], "relaxed_in": "r²SCAN", "starting_structure": "a calculated one from the Alexandria database"}, "values": {"filled_shells": {"Y 4d": {"electrons_per_atom": 2.4, "centre_eV": -2.04, "lower_mark_eV": -6.3, "upper_mark_eV": -0.3}, "Au 5d": {"electrons_per_atom": 9.6, "centre_eV": -5.0, "lower_mark_eV": -6.7, "upper_mark_eV": -3.6}, "Zn 3d": {"electrons_per_atom": 9.9, "centre_eV": -7.64, "lower_mark_eV": -8.0, "upper_mark_eV": -7.3}, "Al 3p": {"electrons_per_atom": 3.0, "centre_eV": -2.85, "lower_mark_eV": -7.0, "upper_mark_eV": -0.6}}, "states_at_the_fermi_level_per_eV_per_atom": 0.35, "mean_states_per_eV_per_atom_in_ranges_from_the_fermi_level": {"−1.5 to 0 eV": 0.46, "−0.3 to 0 eV": 0.4, "0 to 0.3 eV": 0.35, "0 to 1.5 eV": 0.25}, "shares_at_the_fermi_level_percent": {"Y 4d": 45, "Al 3p": 29, "Au 5d": 3, "Zn 3d": 1, "the rest": 22}, "states_at_the_fermi_level_per_eV_per_atom_of_its_element": {"Y 4d": 0.78, "Au 5d": 0.092, "Zn 3d": 0.012, "Al 3p": 0.34}}, "ground_state": {"method": "r²SCAN", "program": "our DFT code", "energy_above_hull_meV_per_atom": 78, "magnetic_order": "none"}, "notes_on_the_results": {"notes": ["Within 1.5 eV of the Fermi level the density of states, per eV and atom and averaged over about 0.1 eV, is highest (0.52) at −0.50 eV. It stays above half of that from −2.73 to +0.53 eV, which reaches beyond those 1.5 eV. Within 1.5 eV of the Fermi level it is lowest (0.12) at the upper end of that range."]}, "run_times": {"this_property": ["Our DFT code, r²SCAN single point with density of states (10 atoms, 324 k-points, 1,536-point k-mesh for the density of states): 20 s on 16 vCPUs (AMD EPYC)."]}}